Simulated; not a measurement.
{"formula": "Nb3Cu4Si4", "space_group": "Immm", "property": "electric field gradients and quadrupole couplings", "method": {"name": "r²SCAN", "program": "dft", "known_error": "In our tests on 74 crystals, 83 quadrupole couplings of various elements lay typically 10% from the measured ones, and within 25% four times in five, though small ones can be far off."}, "notes": ["The gradients are for atoms at rest. Vzz is the tensor's principal value of largest size. A coupling is the size of eQVzz/h, for the isotope's tabulated quadrupole moment Q (Stone, IAEA, INDC(NDS)-0833, 2021). A site's number counts its element's sites in the structure's order."], "structure": {"cell": {"a": 3.713, "b": 6.421, "c": 12.651}, "sites": [["Nb", "2a", 0, 0, 0], ["Nb", "4j", 0.5, 0, 0.3828], ["Cu", "8l", 0, 0.308, 0.3286], ["Si", "4h", 0, 0.1928, 0.5], ["Si", "4i", 0, 0, 0.2206]], "relaxed_in": "r²SCAN", "starting_structure": "a calculated one from the Alexandria database"}, "values": {"sites": {"Nb1": {"Vzz_1e21_V_per_m2": -2.06, "asymmetry": 0.69, "isotope": "93Nb", "quadrupole_coupling_size_MHz": 16.0, "highest_NQR_line_MHz": 2.56}, "Nb2": {"Vzz_1e21_V_per_m2": -5.93, "asymmetry": 0.64, "isotope": "93Nb", "quadrupole_coupling_size_MHz": 45.9, "highest_NQR_line_MHz": 7.39}, "Cu": {"Vzz_1e21_V_per_m2": -2.04, "asymmetry": 0.07, "Vzz_axis": "at 49° to its shortest bond (to Si)", "isotope": "63Cu", "quadrupole_coupling_size_MHz": 10.9, "highest_NQR_line_MHz": 5.44}, "Si1": {"Vzz_1e21_V_per_m2": 1.76, "asymmetry": 0.18}, "Si2": {"Vzz_1e21_V_per_m2": 3.04, "asymmetry": 0.42}}}, "ground_state": {"method": "r²SCAN", "program": "dft", "energy_above_hull_meV_per_atom": 97, "magnetic_order": "none"}, "notes_on_the_results": {"notes": ["Among the atoms of Cu, Vzz lies along 2 different directions.", "By Löwdin's projections, Cu's d orbitals hold 9.67 electrons, and dxy + dx²−y² − (dxz + dyz)/2 − dz² is +0.02, with z along the axis of Vzz. These counts move charge from anions to cations, so they compare only between sites with like neighbours, and to about 0.03 electron. A positive imbalance makes Vzz more positive, but uneven p orbitals, which aren't counted, often outweigh it.", "At Nb1, Nb2, Si1 and Si2, a coarser mesh of k-points may change the gradient by up to a quarter, or by 0.04 × 10²¹ V/m² where it is small."]}, "run_times": {"this_property": ["r²SCAN single point with electric field gradients (11 atoms, 1,280 k-points): 8 s on 16 vCPUs (AMD EPYC).", "r²SCAN single point with electric field gradients (11 atoms, 648 k-points): 19 s on 4 vCPUs (Intel Xeon).", "r²SCAN single point (11 atoms, 648 k-points): 52 s on 4 vCPUs (Intel Xeon).", "Together these used 6.9 vCPU-minutes."]}}